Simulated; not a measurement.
{"formula": "C16H17NO4S2", "space_group": "P-1", "property": "orbital make-up of the electronic states", "method": {"name": "r²SCAN+rVV10, with Löwdin's projections of the states", "program": "our DFT code", "known_error": "In our tests on 61 crystals, our DFT code and VASP agreed within 0.05 eV on a centre and 1 point on a share nine times in ten, but another choice of orbitals often changes a share by 10 to 60% of itself, and typically moves a centre by 0.1 eV, or by 0.3 for an early metal's d and 0.7 for a metal's p."}, "notes": ["Our DFT code projects the states on free atoms' orbitals, made orthogonal by Löwdin's method, and our own script averages over energy, so counts and shares are approximate.", "A shell's centre is the mean energy of the middle 80% of its filled states, over all its element's atoms, and its marks are the means around their 10% and 90% points. Its count includes its share of the bonds, so a formally empty shell has one too.", "Energies are from the valence-band top, and states are counted down to −12 eV. A shell may have gaps between its marks, so its centre is a mean and needn't be a level. Weight in a distant band can pull a mark far out, and the centre too.", "The shares of the highest filled and the lowest empty state are means over any states that are degenerate with them. Those within 0.3 eV can differ, since a flatter band nearby can outweigh that state.", "The rest of the states lies in shells that aren't named, such as most elements' outer s, or in no orbital, as between the atoms.", "The remaining notes are on the crystal's structure and ground state.", "In a crystal of molecules, the gap in r²SCAN+rVV10 was typically 35 to 45% narrower than by G₀W₀ in our tests."], "caution": "Some of these results are doubtful; see the notes after them.", "values": {"filled_shells": {"C 2p": {"electrons_per_atom": 2.7, "centre_eV": -5.58, "lower_mark_eV": -9.6, "upper_mark_eV": -1.9}, "H 1s": {"electrons_per_atom": 0.7, "centre_eV": -5.82, "lower_mark_eV": -10.0, "upper_mark_eV": -2.8}, "O 2p": {"electrons_per_atom": 4.3, "centre_eV": -4.41, "lower_mark_eV": -8.6, "upper_mark_eV": -1.2}, "N 2p": {"electrons_per_atom": 3.2, "centre_eV": -5.64, "lower_mark_eV": -10.5, "upper_mark_eV": -0.7}, "S 3p": {"electrons_per_atom": 4.1, "centre_eV": -2.22, "lower_mark_eV": -6.3, "upper_mark_eV": -0.3}}, "shares_within_0.3_eV_of_the_valence_band_top_percent": {"C 2p": 46, "S 3p": 26, "O 2p": 24, "H 1s": 2, "N 2p": 1, "the rest": 1}, "shares_within_0.3_eV_of_the_conduction_band_bottom_percent": {"C 2p": 78, "O 2p": 12, "S 3p": 4, "H 1s": 1, "the rest": 4}, "shares_of_the_highest_filled_state_percent": {"C 2p": 65, "O 2p": 29, "S 3p": 3, "H 1s": 2, "the rest": 1}, "shares_of_the_lowest_empty_state_percent": {"C 2p": 80, "O 2p": 11, "S 3p": 3, "H 1s": 1, "the rest": 4}}, "structure": {"cell": {"a": 6.875, "b": 7.87, "c": 14.485, "alpha": 75.49, "beta": 87.05, "gamma": 77.88}, "sites": [["C", "2i", 0.0185, 0.2948, 0.4009], ["C", "2i", 0.0306, 0.9649, 0.6479], ["C", "2i", 0.0622, 0.6301, 0.1255], ["C", "2i", 0.0676, 0.2148, 0.9429], ["C", "2i", 0.0837, 0.1646, 0.3496], ["C", "2i", 0.1567, 0.7018, 0.5465], ["C", "2i", 0.2048, 0.9621, 0.5953], ["C", "2i", 0.2096, 0.4895, 0.8106], ["C", "2i", 0.2673, 0.1698, 0.2979], ["C", "2i", 0.2529, 0.2261, 0.633], ["C", "2i", 0.2682, 0.8293, 0.545], ["C", "2i", 0.2878, 0.4433, 0.3448], ["C", "2i", 0.3492, 0.0314, 0.2444], ["C", "2i", 0.349, 0.1954, 0.0472], ["C", "2i", 0.3632, 0.3047, 0.2963], ["C", "2i", 0.3545, 0.3443, 0.8773], ["H", "2i", 0.0218, 0.9304, 0.3153], ["H", "2i", 0.0156, 0.8213, 0.9917], ["H", "2i", 0.1137, 0.5178, 0.0918], ["H", "2i", 0.1059, 0.0986, 0.9117], ["H", "2i", 0.1094, 0.3051, 0.6041], ["H", "2i", 0.1912, 0.6743, 0.1447], ["H", "2i", 0.1594, 0.6053, 0.8418], ["H", "2i", 0.2023, 0.6023, 0.5057], ["H", "2i", 0.2371, 0.1741, 0.7099], ["H", "2i", 0.2839, 0.5321, 0.7429], ["H", "2i", 0.3402, 0.8959, 0.2846], ["H", "2i", 0.365, 0.3086, 0.62], ["H", "2i", 0.4037, 0.8322, 0.5035], ["H", "2i", 0.4233, 0.2389, 0.8416], ["H", "2i", 0.4711, 0.401, 0.8988], ["H", "2i", 0.4991, 0.3137, 0.2562], ["H", "2i", 0.5025, 0.0368, 0.2224], ["O", "2i", 0.0418, 0.4272, 0.7893], ["O", "2i", 0.1244, 0.4228, 0.4019], ["O", "2i", 0.322, 0.0839, 0.5872], ["O", "2i", 0.3573, 0.5752, 0.3415], ["N", "2i", 0.2531, 0.2623, 0.9632], ["S", "2i", 0.2087, 0.0699, 0.1358], ["S", "2i", 0.4241, 0.7773, 0.9327]], "relaxed_in": "r²SCAN+rVV10", "starting_structure": "a measured one from the Crystallography Open Database"}, "ground_state": {"method": "r²SCAN+rVV10", "program": "our DFT code", "energy_above_hull_meV_per_atom": 218, "magnetic_order": "none"}, "notes_on_the_results": {"notes": ["What a shell has below the lowest energy that is counted, as in the 2s bands of N, O and F, is left out, so its count can be short. That limit may run through a band here, so the marks and centres of N 2p may depend on it.", "The remaining notes are on the crystal's structure and ground state.", "Its volume ends 6% smaller than in the measured structure from which it began. The calculation leaves out thermal and zero-point expansion."]}, "run_times": {"this_property": ["Our DFT code, r²SCAN+rVV10 single point with density of states (80 atoms, 48 k-points, 288-point k-mesh for the density of states): 6.6 min on 16 vCPUs (Intel Xeon)."]}}